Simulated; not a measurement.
{"molecule": "Co(CO)2(NO)(PMe3)", "what": "How dicarbonyl(nitrosyl)(trimethylphosphine)cobalt ionises, takes up an electron and breaks into ions, in the gas", "formula": "C5H9CoNO3P", "ligands": {"CO": "carbonyl", "NO": "nitrosyl", "PMe3": "trimethylphosphine"}, "about": "Each species is calculated as one molecule in vacuum, in its lowest form found. Molecules are chosen to fill series, and some have never been made.", "series": ["The ions of Co(CO)2(NO)L (L neutral), in the gas", "Ions by the loss of CO from Co(CO)2(NO)L (L neutral), in the gas", "Ions by the loss of NO from Co(CO)2(NO)L (L neutral), in the gas", "Ions by the loss of L from Co(CO)2(NO)L (L neutral), in the gas"], "method": {"program": "PySCF 2.15.1, with density fitting. Our own code converges most of its orbitals, by direct minimisation, moves the atoms, and does some of its sums in a faster order.", "structures": "Relaxed in ωB97X-D3(BJ) and def2-TZVP (def2-SVP on C and H past 12 atoms), with core potentials beyond Kr, and with diffuse s and p functions for an anion. Differences of its forces gave the harmonic vibrations. Hirshfeld's charges and spins rest on spherical, spin-restricted Hartree–Fock atoms in their ground configurations, with fractional fillings.", "search": "A neutral's shapes, conformers and spins were searched with the learned potential OrbMol-v2, and then with DFT. Each ion was relaxed in its likely spins, first in def2-SVP, from the neutral's structure, from forms that the potential proposed and, with up to 8 atoms, from stretched and bent ones. It's the lowest form that any start reached, even if its bonds changed. Other isomers weren't searched for, and may lie lower.", "energies": "Differences of single points on those structures, with all electrons and scalar relativity (X2C), in x2c-TZVPPall with diffuse s, p and d functions (on H, x2c-TZVPall with a diffuse s). Each electronic state is the lowest found in ωB97X-D3(BJ), and the other methods start from it. Open shells are unrestricted, and so is a singlet where that was found to lower it. The main method is ωB97M-V, whose VV10 term is added after convergence, and B2GP-PLYP is a double hybrid. Each species has the spin that is lowest in ωB97M-V, unless all three other functionals put another lower. PBE0, and r²SCAN more so, tend to spread a hole or an extra electron too widely, which makes such ions too stable. An anion counts only if it holds its electron, in ωB97M-V and at its own structure, since the energy of one that doesn't depends on the basis.", "shared_terms": "Every method's value includes the same spin–orbit shift, from two-component X2C with Boettger's screening, in a split-valence basis, with 30% exact and 70% non-collinear Slater exchange, whose spin part is scaled where a transition metal's spin would otherwise change. In tests that scaling itself lowered a state by up to 0.14 eV (2% of an ionisation energy), and which states had it isn't recorded. The shift can also miss much of a degenerate level's lowering, which matters most in small radicals of heavy metals. Adiabatic values and thresholds are for 0 K, with the same unscaled zero-point energies. Vertical ones have none. An affinity is positive where the anion lies below the neutral.", "neutrals_whose_search_was_refined_in_PBE0-D3(BJ)_in_dft": ["Co(CO)2(NO)(PMe3)", "Co(CO)(NO)(PMe3)", "CO", "NO", "Co(CO)2(NO)", "PMe3"]}, "checks_against_measurements": ["On 24 measured vertical ionisation energies of transition metals' compounds (d⁰ and d¹⁰ halides and oxides, metallocenes and two carbonyls), ωB97M-V is off by a mean of 0.22 eV (2.3%), which passes the limit of 5% that was set beforehand, as do its trends. It had no case like this one, so this counts as unchecked.", "On 23 measured adiabatic ionisation energies of transition metals' compounds (small oxides, carbonyls, Cp compounds and three monofluorides), ωB97M-V is off by a mean of 0.22 eV (2.9%), which passes the limit of 5% that was set beforehand, as do its trends. It had no case like this one, so this counts as unchecked.", "On 36 measured adiabatic electron affinities of transition metals' compounds (mostly oxides and carbonyls, with only two halides), ωB97M-V is off by a mean of 0.20 eV (9.8%), which passes the limit of 12% that was set beforehand, as do its trends. It had no case like this one, so this counts as unchecked.", "On 14 measured vertical detachment energies (two thirds of them of metal halides' closed-shell anions), ωB97M-V is off by a mean of 0.13 eV (2.7%), but that is too few to judge. It gave no value for 1 more. Its mean signed error is -2.0%, and its largest is 0.22 eV. Its differences between related molecules are 17% off, and 5 of the 5 that are clearly not zero have the right sign. The other methods' mean errors are PBE0-D3(BJ) 11.1% on 14, r²SCAN-D4 15.0% on 14, B2GP-PLYP-D3(BJ) 5.4% on 14, CCSD(T) 1.2% on 14.", "On 16 measured thresholds of dissociative ionisation (of halomethanes, three hydrides and three carbonyls), ωB97M-V is off by a mean of 0.25 eV (2.1%), which passes the limit of 3% that was set beforehand, as do its trends. It had no case like this one, so this counts as unchecked.", "Vertical affinities and the other thresholds have no check of their own."], "check_of_the_search": "120 of these molecules, of up to 25 atoms, were drawn at random and calculated again from other starts, with twice the search. Of 63 main-group ones, 59 kept their ionisation energies and adiabatic affinity within 0.05 eV (about 0.5% of an ionisation energy), and in 1 a value changed by over 0.2 eV or only one search found the ion. Of 57 with a transition metal, 54 kept their ionisation energies and adiabatic affinity within 0.05 eV (about 0.5% of an ionisation energy), and in none a value changed by over 0.2 eV or only one search found the ion.", "check_in_a_second_code": "Psi4 1.11 repeated ωB97M-V's single points for 56 small molecules drawn at random, from its own first guess and with no search for the electronic state. Of 99 adiabatic ionisation energies and affinities, 88 agree within 0.02 eV (about 0.2% of an ionisation energy, or 1% of an affinity), and 9 differ by over 0.1 eV. In 8 of those Psi4's total energies are the higher, as they would be if it stopped in a higher state. The median difference is 0.3 meV. ", "doubts": ["Some of these results are doubtful; see the notes after them."], "ionisation": {"vertical_ionisation_energy": {"eV": {"ωB97M-V": 7.26, "PBE0-D3(BJ)": 7.34, "r²SCAN-D4": 7.52, "B2GP-PLYP-D3(BJ)": 7.16}, "agreement": "They agree on its sign, and span 0.36 eV (5% of ωB97M-V's).", "of_which_eV": {"spin–orbit": 0.0}}, "adiabatic_ionisation_energy": {"eV": {"ωB97M-V": 6.72, "PBE0-D3(BJ)": 6.9, "r²SCAN-D4": 7.37, "B2GP-PLYP-D3(BJ)": 6.85}, "agreement": "They agree on its sign, and span 0.65 eV (10% of ωB97M-V's).", "of_which_eV": {"zero-point": -0.01, "spin–orbit": 0.0}}, "the_ion's_relaxation_from_the_neutral's_structure_in_ωB97M-V_eV": -0.52, "the_orbital_that_is_emptied_in_ωB97M-V": {"percent_on": {"Co 3d": 33, "O 2p": 27, "N 2p": 26, "C 2p": 8, "beyond the free atoms' filled and partly filled shells": 4}, "rms_radius_Å": 1.8, "note": "One of the two states is a broken-symmetry singlet, which can make this orbital too local.", "without_that_electron_it_is_a": "doublet"}}, "attachment": {"adiabatic_electron_affinity": {"eV": {"ωB97M-V": 0.5, "PBE0-D3(BJ)": 0.56, "r²SCAN-D4": 0.6, "B2GP-PLYP-D3(BJ)": -0.02}, "agreement": "They leave its sign open, as one is within 0.05 eV of zero, and span 0.62 eV (124% of ωB97M-V's).", "of_which_eV": {"zero-point": 0.07, "spin–orbit": 0.0}}, "anion's_vertical_detachment_energy": {"eV": {"ωB97M-V": 1.2, "PBE0-D3(BJ)": 1.27, "r²SCAN-D4": 1.39, "B2GP-PLYP-D3(BJ)": 0.74}, "agreement": "They agree on its sign, and span 0.65 eV (54% of ωB97M-V's).", "of_which_eV": {"spin–orbit": 0.0}}, "the_extra_electron's_orbital_in_the_relaxed_anion_in_ωB97M-V": {"percent_on": {"Co 3d": 52, "C 2p": 13, "N 2p": 13, "O 2p": 11}, "rms_radius_Å": 1.7, "note": "One of the two states is a broken-symmetry singlet, which can make this orbital too local.", "without_that_electron_it_is_a": "singlet"}, "notes": ["At the neutral's structure, Co(CO)2(NO)(PMe3)⁻ isn't bound in these calculations, so no vertical affinity is given.", "With its dipole of 4.8 D in ωB97M-V, the neutral may hold an electron very weakly at its own structure, farther out than these bases reach."]}, "breaking": {"a_threshold_is": "The least energy that an electron has to bring, for two parts at rest in their lowest forms. An ion can appear later than that, since no barrier or rate of breaking is calculated, and attachment happens only at the molecule's resonances, which aren't calculated either. A negative threshold means that the step gives out energy. To break a bond into neutrals or an ion pair, an electron usually has to excite the molecule first, which can take several eV more than the energy given. Only the breaks that are listed were calculated, and another, such as one within a ligand or the loss of H2 or HX, may need less.", "breaks": [{"parts": [{"species": "Co(CO)(NO)(PMe3)", "name": "carbonyl(nitrosyl)(trimethylphosphine)cobalt", "spins": {"Co(CO)(NO)(PMe3)": "singlet", "Co(CO)(NO)(PMe3)⁺": "doublet", "Co(CO)(NO)(PMe3)⁻": "doublet"}, "in_ωB97M-V_eV": {"adiabatic ionisation energy": 6.32, "adiabatic electron affinity": 0.71}}, {"species": "CO", "name": "carbon monoxide", "spins": {"CO": "singlet", "CO⁺": "doublet"}, "in_ωB97M-V_eV": {"adiabatic ionisation energy": 14.21}, "notes": ["No form of CO⁻ was found that holds its electron and lies less than 1 eV above CO, in ωB97X-D3(BJ) and without zero-point energy."]}], "thresholds": [{"bond dissociation energy at 0 K": "Co(CO)2(NO)(PMe3) → Co(CO)(NO)(PMe3) + CO", "eV": {"ωB97M-V": 1.26, "PBE0-D3(BJ)": 1.57, "r²SCAN-D4": 2.16, "B2GP-PLYP-D3(BJ)": 1.69}, "agreement": "They agree on its sign, and span 0.90 eV (71% of ωB97M-V's).", "of_which_eV": {"zero-point": -0.11, "spin–orbit": 0.0}}, {"dissociative ionisation": "e⁻ + Co(CO)2(NO)(PMe3) → Co(CO)(NO)(PMe3)⁺ + CO + 2 e⁻", "eV": {"ωB97M-V": 7.58, "PBE0-D3(BJ)": 8.0, "r²SCAN-D4": 8.91, "B2GP-PLYP-D3(BJ)": 8.92}, "agreement": "They agree on its sign, and span 1.34 eV (18% of ωB97M-V's).", "of_which_eV": {"zero-point": -0.11, "spin–orbit": 0.0}, "dissociation_energy_of_Co(CO)2(NO)(PMe3)⁺_into_these_in_ωB97M-V_eV": 0.85}, {"dissociative ionisation": "e⁻ + Co(CO)2(NO)(PMe3) → Co(CO)(NO)(PMe3) + CO⁺ + 2 e⁻", "eV": {"ωB97M-V": 15.47, "PBE0-D3(BJ)": 15.55, "r²SCAN-D4": 15.99, "B2GP-PLYP-D3(BJ)": 15.72}, "agreement": "They agree on its sign, and span 0.52 eV (3% of ωB97M-V's).", "of_which_eV": {"zero-point": -0.11, "spin–orbit": 0.0}, "dissociation_energy_of_Co(CO)2(NO)(PMe3)⁺_into_these_in_ωB97M-V_eV": 8.75}, {"dissociative attachment": "e⁻ + Co(CO)2(NO)(PMe3) → Co(CO)(NO)(PMe3)⁻ + CO", "eV": {"ωB97M-V": 0.55, "PBE0-D3(BJ)": 0.74, "r²SCAN-D4": 1.01, "B2GP-PLYP-D3(BJ)": 1.03}, "agreement": "They agree on its sign, and span 0.48 eV (87% of ωB97M-V's).", "of_which_eV": {"zero-point": -0.14, "spin–orbit": 0.0}, "dissociation_energy_of_Co(CO)2(NO)(PMe3)⁻_into_these_in_ωB97M-V_eV": 1.05}, {"ion pair": "e⁻ + Co(CO)2(NO)(PMe3) → Co(CO)(NO)(PMe3)⁻ + CO⁺ + e⁻", "eV": {"ωB97M-V": 14.76, "PBE0-D3(BJ)": 14.72, "r²SCAN-D4": 14.85, "B2GP-PLYP-D3(BJ)": 15.05}, "agreement": "They agree on its sign, and span 0.33 eV (2% of ωB97M-V's).", "of_which_eV": {"zero-point": -0.14, "spin–orbit": 0.0}}]}, {"parts": [{"species": "Co(CO)2(PMe3)", "name": "dicarbonyl(trimethylphosphine)cobalt", "spins": {"Co(CO)2(PMe3)": "doublet", "Co(CO)2(PMe3)⁺": "triplet", "Co(CO)2(PMe3)⁻": "singlet"}, "in_ωB97M-V_eV": {"adiabatic ionisation energy": 5.71, "adiabatic electron affinity": 0.52}}, {"species": "NO", "name": "nitric oxide", "spins": {"NO": "doublet", "NO⁺": "singlet", "NO⁻": "triplet"}, "in_ωB97M-V_eV": {"adiabatic ionisation energy": 9.35, "adiabatic electron affinity": 0.11}}], "thresholds": [{"bond dissociation energy at 0 K": "Co(CO)2(NO)(PMe3) → Co(CO)2(PMe3) + NO", "eV": {"ωB97M-V": 1.81, "PBE0-D3(BJ)": 2.1, "r²SCAN-D4": 2.93, "B2GP-PLYP-D3(BJ)": 2.18}, "agreement": "They agree on its sign, and span 1.12 eV (62% of ωB97M-V's).", "of_which_eV": {"zero-point": -0.11, "spin–orbit": -0.01}}, {"dissociative ionisation": "e⁻ + Co(CO)2(NO)(PMe3) → Co(CO)2(PMe3)⁺ + NO + 2 e⁻", "eV": {"ωB97M-V": 7.53, "PBE0-D3(BJ)": 8.02, "r²SCAN-D4": 9.33, "B2GP-PLYP-D3(BJ)": 7.87}, "agreement": "They agree on its sign, and span 1.80 eV (24% of ωB97M-V's).", "of_which_eV": {"zero-point": -0.12, "spin–orbit": -0.01}, "dissociation_energy_of_Co(CO)2(NO)(PMe3)⁺_into_these_in_ωB97M-V_eV": 0.8}, {"dissociative ionisation": "e⁻ + Co(CO)2(NO)(PMe3) → Co(CO)2(PMe3) + NO⁺ + 2 e⁻", "eV": {"ωB97M-V": 11.16, "PBE0-D3(BJ)": 11.67, "r²SCAN-D4": 12.52, "B2GP-PLYP-D3(BJ)": 11.52}, "agreement": "They agree on its sign, and span 1.36 eV (12% of ωB97M-V's).", "of_which_eV": {"zero-point": -0.08, "spin–orbit": 0.0}, "dissociation_energy_of_Co(CO)2(NO)(PMe3)⁺_into_these_in_ωB97M-V_eV": 4.43}, {"dissociative attachment": "e⁻ + Co(CO)2(NO)(PMe3) → Co(CO)2(PMe3)⁻ + NO", "eV": {"ωB97M-V": 1.29, "PBE0-D3(BJ)": 1.41, "r²SCAN-D4": 1.67, "B2GP-PLYP-D3(BJ)": -2.23}, "agreement": "They disagree on its sign, and span 3.90 eV (302% of ωB97M-V's).", "of_which_eV": {"zero-point": -0.13, "spin–orbit": 0.0}, "dissociation_energy_of_Co(CO)2(NO)(PMe3)⁻_into_these_in_ωB97M-V_eV": 1.79}, {"dissociative attachment": "e⁻ + Co(CO)2(NO)(PMe3) → Co(CO)2(PMe3) + NO⁻", "eV": {"ωB97M-V": 1.7, "PBE0-D3(BJ)": 1.9, "r²SCAN-D4": 2.64, "B2GP-PLYP-D3(BJ)": 2.12}, "agreement": "They agree on its sign, and span 0.94 eV (55% of ωB97M-V's).", "of_which_eV": {"zero-point": -0.14, "spin–orbit": 0.0}, "dissociation_energy_of_Co(CO)2(NO)(PMe3)⁻_into_these_in_ωB97M-V_eV": 2.2}, {"ion pair": "e⁻ + Co(CO)2(NO)(PMe3) → Co(CO)2(PMe3)⁺ + NO⁻ + e⁻", "eV": {"ωB97M-V": 7.42, "PBE0-D3(BJ)": 7.82, "r²SCAN-D4": 9.03, "B2GP-PLYP-D3(BJ)": 7.81}, "agreement": "They agree on its sign, and span 1.61 eV (22% of ωB97M-V's).", "of_which_eV": {"zero-point": -0.15, "spin–orbit": 0.0}}]}, {"parts": [{"species": "Co(CO)2(NO)", "name": "dicarbonyl(nitrosyl)cobalt", "spins": {"Co(CO)2(NO)": "singlet", "Co(CO)2(NO)⁺": "doublet", "Co(CO)2(NO)⁻": "doublet"}, "in_ωB97M-V_eV": {"adiabatic ionisation energy": 7.26, "adiabatic electron affinity": 1.56}}, {"species": "PMe3", "name": "trimethylphosphine", "spins": {"PMe3": "singlet", "PMe3⁺": "doublet"}, "in_ωB97M-V_eV": {"adiabatic ionisation energy": 7.79}, "notes": ["No form of PMe3⁻ was found that holds its electron and lies less than 1 eV above PMe3, in ωB97X-D3(BJ) and without zero-point energy."]}], "thresholds": [{"bond dissociation energy at 0 K": "Co(CO)2(NO)(PMe3) → Co(CO)2(NO) + PMe3", "eV": {"ωB97M-V": 1.58, "PBE0-D3(BJ)": 1.8, "r²SCAN-D4": 2.21, "B2GP-PLYP-D3(BJ)": 2.05}, "agreement": "They agree on its sign, and span 0.63 eV (40% of ωB97M-V's).", "of_which_eV": {"zero-point": -0.09, "spin–orbit": 0.0}}, {"dissociative ionisation": "e⁻ + Co(CO)2(NO)(PMe3) → Co(CO)2(NO)⁺ + PMe3 + 2 e⁻", "eV": {"ωB97M-V": 8.84, "PBE0-D3(BJ)": 9.37, "r²SCAN-D4": 10.31, "B2GP-PLYP-D3(BJ)": 9.34}, "agreement": "They agree on its sign, and span 1.47 eV (17% of ωB97M-V's).", "of_which_eV": {"zero-point": -0.1, "spin–orbit": 0.0}, "dissociation_energy_of_Co(CO)2(NO)(PMe3)⁺_into_these_in_ωB97M-V_eV": 2.12}, {"dissociative ionisation": "e⁻ + Co(CO)2(NO)(PMe3) → Co(CO)2(NO) + PMe3⁺ + 2 e⁻", "eV": {"ωB97M-V": 9.37, "PBE0-D3(BJ)": 9.38, "r²SCAN-D4": 9.72, "B2GP-PLYP-D3(BJ)": 9.73}, "agreement": "They agree on its sign, and span 0.36 eV (4% of ωB97M-V's).", "of_which_eV": {"zero-point": -0.1, "spin–orbit": 0.0}, "dissociation_energy_of_Co(CO)2(NO)(PMe3)⁺_into_these_in_ωB97M-V_eV": 2.65}, {"dissociative attachment": "e⁻ + Co(CO)2(NO)(PMe3) → Co(CO)2(NO)⁻ + PMe3", "eV": {"ωB97M-V": 0.02, "PBE0-D3(BJ)": 0.04, "r²SCAN-D4": 0.16, "B2GP-PLYP-D3(BJ)": 0.37}, "agreement": "They leave its sign open, as one is within 0.05 eV of zero, and span 0.35 eV.", "of_which_eV": {"zero-point": -0.09, "spin–orbit": 0.0}, "dissociation_energy_of_Co(CO)2(NO)(PMe3)⁻_into_these_in_ωB97M-V_eV": 0.52}, {"ion pair": "e⁻ + Co(CO)2(NO)(PMe3) → Co(CO)2(NO)⁻ + PMe3⁺ + e⁻", "eV": {"ωB97M-V": 7.81, "PBE0-D3(BJ)": 7.61, "r²SCAN-D4": 7.67, "B2GP-PLYP-D3(BJ)": 8.05}, "agreement": "They agree on its sign, and span 0.44 eV (6% of ωB97M-V's).", "of_which_eV": {"zero-point": -0.11, "spin–orbit": 0.0}}]}], "notes": ["In ωB97M-V the lowest dissociative ionisation here is e⁻ + Co(CO)2(NO)(PMe3) → Co(CO)2(PMe3)⁺ + NO + 2 e⁻, at 7.53 eV. Another is lower in PBE0-D3(BJ) and r²SCAN-D4.", "In ωB97M-V the lowest dissociative attachment here is e⁻ + Co(CO)2(NO)(PMe3) → Co(CO)2(NO)⁻ + PMe3, at 0.02 eV. Another is lower in B2GP-PLYP-D3(BJ)."]}, "structures": [{"species": "Co(CO)2(NO)(PMe3)", "spin": "singlet", "⟨S²⟩_in_ωB97M-V": 0.77, "in_ωB97X-D3(BJ)": {"parts": [{"part": "Co", "count": 1, "Hirshfeld_charge_e": -0.06, "Hirshfeld_spin": 1.01}, {"part": "CO", "count": 2, "distances_Å": {"Co–C": 1.818}, "Hirshfeld_charge_e": -0.03, "Hirshfeld_spin": -0.01}, {"part": "NO", "count": 1, "distances_Å": {"Co–N": 1.678}, "Hirshfeld_charge_e": -0.17, "Hirshfeld_spin": -1.0}, {"part": "PMe3", "count": 1, "distances_Å": {"Co–P": 2.206}, "Hirshfeld_charge_e": 0.29, "Hirshfeld_spin": 0.02}], "angles_degrees": {"C–Co–C": [104], "C–Co–N": [120, 121], "C–Co–P": [99], "N–Co–P": [110]}, "zero_point_energy_eV": 3.8, "atoms_Å": "Co 0.000 0.000 0.000; C -1.168 -1.172 -0.753; O -1.913 -1.927 -1.178; C 1.472 -0.125 -1.060; O 2.426 -0.203 -1.685; N -0.532 1.493 0.549; O -0.889 2.508 1.004; C 1.268 -2.922 1.312; P 0.683 -1.240 1.691; C 2.068 -0.538 2.641; C -0.576 -1.532 2.973; H 2.114 -2.862 0.612; H 1.584 -3.460 2.219; H 0.460 -3.485 0.821; H 2.937 -0.418 1.977; H 2.346 -1.177 3.494; H 1.781 0.458 3.007; H -1.431 -2.060 2.525; H -0.179 -2.126 3.811; H -0.935 -0.563 3.348"}}, {"species": "Co(CO)2(NO)(PMe3)⁺", "spin": "doublet", "⟨S²⟩_in_ωB97M-V": 1.35, "starts_relaxed": {"by the learned potential": 26, "by DFT": 3}, "in_ωB97X-D3(BJ)": {"parts": [{"part": "Co", "count": 1, "Hirshfeld_charge_e": 0.1, "Hirshfeld_spin": 1.53}, {"part": "CO", "count": 2, "distances_Å": {"Co–C": 1.923}, "Hirshfeld_charge_e": 0.15, "Hirshfeld_spin": 0.04}, {"part": "NO", "count": 1, "distances_Å": {"Co–N": 1.734}, "Hirshfeld_charge_e": 0.12, "Hirshfeld_spin": -0.63}, {"part": "PMe3", "count": 1, "distances_Å": {"Co–P": 2.3}, "Hirshfeld_charge_e": 0.48, "Hirshfeld_spin": 0.02}], "angles_degrees": {"C–Co–C": [104], "C–Co–N": [126, 128], "C–Co–P": [95], "N–Co–P": [93]}, "zero_point_energy_eV": 3.785, "atoms_Å": "Co 0.000 0.000 0.000; C -1.164 -1.356 -0.710; O -1.842 -2.197 -1.030; C 1.630 -0.241 -0.986; O 2.635 -0.405 -1.469; N -0.412 1.365 0.986; O -0.596 2.151 1.786; C 1.234 -2.911 1.385; P 0.679 -1.241 1.814; C 2.066 -0.501 2.711; C -0.619 -1.480 3.052; H 2.081 -2.860 0.685; H 1.552 -3.454 2.287; H 0.416 -3.469 0.906; H 2.932 -0.398 2.042; H 2.350 -1.126 3.570; H 1.787 0.499 3.075; H -1.477 -1.997 2.599; H -0.245 -2.078 3.896; H -0.962 -0.505 3.431"}}, {"species": "Co(CO)2(NO)(PMe3)⁻", "spin": "doublet", "⟨S²⟩_in_ωB97M-V": 1.27, "starts_relaxed": {"by the learned potential": 26, "by DFT": 3}, "in_ωB97X-D3(BJ)": {"parts": [{"part": "Co", "count": 1, "Hirshfeld_charge_e": -0.16, "Hirshfeld_spin": -0.6}, {"part": "CO", "count": 1, "distances_Å": {"Co–C": 1.76}, "Hirshfeld_charge_e": -0.23, "Hirshfeld_spin": 0.03}, {"part": "CO", "count": 1, "distances_Å": {"Co–C": 1.77}, "Hirshfeld_charge_e": -0.27, "Hirshfeld_spin": 0.15}, {"part": "NO", "count": 1, "distances_Å": {"Co–N": 1.823}, "Hirshfeld_charge_e": -0.4, "Hirshfeld_spin": 1.41}, {"part": "PMe3", "count": 1, "distances_Å": {"Co–P": 2.138}, "Hirshfeld_charge_e": 0.05, "Hirshfeld_spin": 0.02}], "angles_degrees": {"C–Co–C": [106], "C–Co–N": [115, 125], "C–Co–P": [99, 112], "N–Co–P": [97]}, "zero_point_energy_eV": 3.727, "atoms_Å": "Co 0.000 0.000 0.000; C -1.199 -1.120 -0.637; O -1.980 -1.899 -1.013; C 1.309 0.043 -1.190; O 2.176 -0.107 -1.958; N -0.385 1.592 0.800; O -0.722 2.071 1.864; C 1.153 -2.783 1.679; P 0.547 -1.054 1.777; C 1.875 -0.277 2.773; C -0.751 -1.226 3.061; H 2.048 -2.807 1.039; H 1.395 -3.206 2.670; H 0.379 -3.400 1.198; H 2.793 -0.237 2.169; H 2.072 -0.813 3.716; H 1.565 0.756 2.991; H -1.581 -1.818 2.646; H -0.384 -1.701 3.987; H -1.131 -0.217 3.281"}}], "notes_on_the_results": {"doubts": ["ωB97M-V lies 0.50 eV outside the other functionals' range for e⁻ + Co(CO)2(NO)(PMe3) → Co(CO)2(NO)⁺ + PMe3 + 2 e⁻ (and over 0.3 eV for 5 more thresholds), so the main value is unsure. In smaller compounds of transition metals where it did so, CCSD(T) usually lay towards the others.", "The double hybrid lies 3.52 eV outside the other functionals' range for e⁻ + Co(CO)2(NO)(PMe3) → Co(CO)2(PMe3)⁻ + NO. Either side may be wrong, as where one determinant describes a species badly.", "In ωB97M-V, Co(CO)2(NO)(PMe3) is a mixture of spins (⟨S²⟩ is 0.77, against 0.00 for a pure singlet), and no energy is corrected for that.", "In ωB97M-V, Co(CO)2(NO)(PMe3)⁺ is a mixture of spins (⟨S²⟩ is 1.35, against 0.75 for a pure doublet), and no energy is corrected for that.", "In ωB97M-V, Co(CO)2(NO)(PMe3)⁻ is a mixture of spins (⟨S²⟩ is 1.27, against 0.75 for a pure doublet), and no energy is corrected for that.", "In ωB97M-V, Co(CO)(NO)(PMe3) is a mixture of spins (⟨S²⟩ is 1.27, against 0.00 for a pure singlet), and no energy is corrected for that.", "In ωB97M-V, Co(CO)(NO)(PMe3)⁺ is a mixture of spins (⟨S²⟩ is 1.45, against 0.75 for a pure doublet), and no energy is corrected for that.", "In B2GP-PLYP-D3(BJ), Co(CO)(NO)(PMe3)⁺ slid away from the electronic state that it started in.", "In ωB97M-V, Co(CO)(NO)(PMe3)⁻ is a mixture of spins (⟨S²⟩ is 1.42, against 0.75 for a pure doublet), and no energy is corrected for that.", "In the reference determinant of B2GP-PLYP-D3(BJ), Co(CO)2(PMe3) is a mixture of spins (⟨S²⟩ is 1.47, against 0.75 for a pure doublet), which makes B2GP-PLYP-D3(BJ) less sure.", "In ωB97M-V, Co(CO)2(NO) is a mixture of spins (⟨S²⟩ is 1.17, against 0.00 for a pure singlet), and no energy is corrected for that.", "In ωB97M-V, Co(CO)2(NO)⁺ is a mixture of spins (⟨S²⟩ is 1.47, against 0.75 for a pure doublet), and no energy is corrected for that.", "In ωB97M-V, Co(CO)2(NO)⁻ is a mixture of spins (⟨S²⟩ is 1.39, against 0.75 for a pure doublet), and no energy is corrected for that.", "In ωB97M-V, Co(CO)2(NO)(PMe3)⁺ at the neutral's structure is a mixture of spins (⟨S²⟩ is 1.21, against 0.75 for a pure doublet), and no energy is corrected for that.", "In ωB97M-V, Co(CO)2(NO)(PMe3) at the anion's structure is a mixture of spins (⟨S²⟩ is 1.20, against 0.00 for a pure singlet), and no energy is corrected for that."]}, "run_times": ["ωB97X-D3(BJ) relaxations of a neutral species, with its vibrations, and its single points in four functionals and with spin–orbit coupling, and its ions at that structure, its Hartree–Fock orbitals and its dipole in small fields, in PySCF (20 atoms): 2,872 s on 16 vCPUs (Intel Xeon).", "search over the ions' shapes, conformers and spins, with the learned potential OrbMol-v2, 5 runs (7 to 20 atoms): 20 to 124 s each on 4 vCPUs (AMD EPYC).", "ωB97X-D3(BJ) relaxations of a cation, with its vibrations, and its single points in four functionals and with spin–orbit coupling, in PySCF (20 atoms): 2,724 s on 16 vCPUs (AMD EPYC).", "ωB97X-D3(BJ) relaxations of an anion, with its vibrations, and its single points in four functionals and with spin–orbit coupling, in PySCF (20 atoms): 3,186 s on 16 vCPUs (AMD EPYC).", "ωB97X-D3(BJ) relaxations of a neutral species, with its vibrations, and its single points in four functionals and with spin–orbit coupling, and its ions at that structure, its Hartree–Fock orbitals and its dipole in small fields, in PySCF, 3 runs (7 to 18 atoms): 1,044 to 3,176 s each on 8 vCPUs (AMD EPYC, Intel Xeon).", "ωB97X-D3(BJ) relaxations of a cation, with its vibrations, and its single points in four functionals and with spin–orbit coupling, in PySCF, 3 runs (7 to 18 atoms): 1,093 to 3,950 s each on 8 vCPUs (AMD EPYC, Intel Xeon).", "ωB97X-D3(BJ) relaxations of an anion, with its vibrations, and its single points in four functionals and with spin–orbit coupling, in PySCF, 3 runs (7 to 18 atoms): 1,281 to 4,147 s each on 8 vCPUs (AMD EPYC).", "ωB97X-D3(BJ) relaxations of a neutral species, with its vibrations, and its single points in four functionals and with spin–orbit coupling, and its ions at that structure, its Hartree–Fock orbitals and its dipole in small fields, in PySCF, 3 runs (2 to 13 atoms): 21 to 248 s each on 4 vCPUs (AMD EPYC).", "ωB97X-D3(BJ) relaxations of a cation, with its vibrations, and its single points in four functionals and with spin–orbit coupling, in PySCF, 3 runs (2 to 13 atoms): 20 to 298 s each on 4 vCPUs (AMD EPYC).", "ωB97X-D3(BJ) relaxations of an anion, in PySCF, 2 runs (2 to 13 atoms): 14 to 48 s each on 4 vCPUs (AMD EPYC).", "search over shapes, conformers and spins, with the learned potential OrbMol-v2 (18 atoms): 43 s on 4 vCPUs (AMD EPYC).", "ωB97X-D3(BJ) relaxations of an anion, with its vibrations, and its single points in four functionals and with spin–orbit coupling, in PySCF (2 atoms): 55 s on 4 vCPUs (AMD EPYC).", "a repeat of two charges' ωB97M-V single points, for the orbital between them, in PySCF, 2 runs (20 atoms): 339 to 442 s each on 16 vCPUs (AMD EPYC, Intel Xeon)."]}